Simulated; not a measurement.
{"series": "Si on Ti in cubic SrTiO₃", "what_changes": "the dopant's concentration, and with it the shape of its ordered array", "about": "These values are gathered from the members' own records, and the series may have further members that aren't given here. A pair of members is compared in the methods that have both. The methods disagree on it if two put it in opposite orders, each by more than any stated margin, and it's otherwise too close to tell if one is within that margin. Signs are counted likewise. A percentage is null where the mean size is within the margin. Agreement between methods doesn't show that they're right.", "quantities": [{"quantity": "free electrons for each dopant, with holes negative", "methods_and_checks": ["Plane-wave PAW calculations in VASP 6.6.1 (our patched build) of ordered supercells with the undoped lattice, on r²SCAN's structures (with rVV10 in a layered host), with no spin–orbit coupling. Our own script unfolds their bands onto the host's."], "members": [{"member": "3.7% of the Ti sites (6.2×10²⁰ cm⁻³)", "r²SCAN": 0.0, "TASK": 0.0, "LAK": 0.0}, {"member": "6.25% of the Ti sites (1.0×10²¹ cm⁻³)", "HSE06": 0.0, "r²SCAN": 0.0, "TASK": 0.0, "LAK": 0.0}, {"member": "12.5% of the Ti sites (2.1×10²¹ cm⁻³)", "note": "In TASK other states lie between the host's edges, so the cell's own gap is narrower.", "HSE06": 0.0, "r²SCAN": 0.0, "TASK": 0.0, "LAK": 0.0}], "agreement": {"margin": 0.15, "all methods": {"on_each_member's_sign": {"agree": 0, "disagree": 0, "too_close_to_tell": 3}, "on_each_pair's_order": {"agree": 0, "disagree": 0, "too_close_to_tell": 3}}, "TASK against r²SCAN": {"on_each_member's_sign": {"agree": 0, "disagree": 0, "too_close_to_tell": 3}, "on_each_pair's_order": {"agree": 0, "disagree": 0, "too_close_to_tell": 3}, "mean_difference": 0.0, "mean_absolute_difference_as_percent_of_the_mean_size": null, "mean_absolute_difference_in_changes_between_members_as_percent_of_their_mean_size": null}, "LAK against r²SCAN": {"on_each_member's_sign": {"agree": 0, "disagree": 0, "too_close_to_tell": 3}, "on_each_pair's_order": {"agree": 0, "disagree": 0, "too_close_to_tell": 3}, "mean_difference": 0.0, "mean_absolute_difference_as_percent_of_the_mean_size": null, "mean_absolute_difference_in_changes_between_members_as_percent_of_their_mean_size": null}, "HSE06 against r²SCAN": {"on_each_member's_sign": {"agree": 0, "disagree": 0, "too_close_to_tell": 2}, "on_each_pair's_order": {"agree": 0, "disagree": 0, "too_close_to_tell": 1}, "mean_difference": 0.0, "mean_absolute_difference_as_percent_of_the_mean_size": null, "mean_absolute_difference_in_changes_between_members_as_percent_of_their_mean_size": null}}}, {"quantity": "the gap between the cell's own filled and empty bands, at the undoped lattice, in eV", "methods_and_checks": ["Plane-wave PAW calculations in VASP 6.6.1 (our patched build) of ordered supercells with the undoped lattice, on r²SCAN's structures (with rVV10 in a layered host), with no spin–orbit coupling. Our own script unfolds their bands onto the host's. It's over the k-points that were run, and counts the dopant's own bands. It's negative where they overlap, and isn't given where the carriers are clearly free or a band is partly filled."], "members": [{"member": "3.7% of the Ti sites (6.2×10²⁰ cm⁻³)", "r²SCAN": 2.232, "TASK": 2.635, "LAK": 2.435}, {"member": "6.25% of the Ti sites (1.0×10²¹ cm⁻³)", "HSE06": 3.264, "r²SCAN": 2.234, "TASK": 2.641, "LAK": 2.438}, {"member": "12.5% of the Ti sites (2.1×10²¹ cm⁻³)", "note": "In TASK other states lie between the host's edges, so the cell's own gap is narrower.", "HSE06": 3.209, "r²SCAN": 2.179, "TASK": 2.557, "LAK": 2.375}], "agreement": {"margin": 0.01, "all methods": {"on_each_member's_sign": {"agree": 3, "disagree": 0}, "on_each_pair's_order": {"agree": 2, "disagree": 0, "too_close_to_tell": 1}}, "TASK against r²SCAN": {"on_each_member's_sign": {"agree": 3, "disagree": 0}, "on_each_pair's_order": {"agree": 2, "disagree": 0, "too_close_to_tell": 1}, "mean_difference": 0.396, "mean_absolute_difference_as_percent_of_the_mean_size": 17.9, "mean_absolute_difference_in_changes_between_members_as_percent_of_their_mean_size": 52.7}, "LAK against r²SCAN": {"on_each_member's_sign": {"agree": 3, "disagree": 0}, "on_each_pair's_order": {"agree": 2, "disagree": 0, "too_close_to_tell": 1}, "mean_difference": 0.201, "mean_absolute_difference_as_percent_of_the_mean_size": 9.1, "mean_absolute_difference_in_changes_between_members_as_percent_of_their_mean_size": 14.5}, "HSE06 against r²SCAN": {"on_each_member's_sign": {"agree": 2, "disagree": 0}, "on_each_pair's_order": {"agree": 1, "disagree": 0}, "mean_difference": 1.03, "mean_absolute_difference_as_percent_of_the_mean_size": 46.7, "mean_absolute_difference_in_changes_between_members_as_percent_of_their_mean_size": 0.0}}}, {"quantity": "the change in the gap between the host's band edges, at the undoped lattice, in eV", "methods_and_checks": ["Plane-wave PAW calculations in VASP 6.6.1 (our patched build) of ordered supercells with the undoped lattice, on r²SCAN's structures (with rVV10 in a layered host), with no spin–orbit coupling. Our own script unfolds their bands onto the host's. None of these functionals has the carriers' dynamical screening, which narrows a real doped crystal's gap, and only the hybrid has part of their exchange. The gap's narrowing by carriers missed our check: for Si in β-Ga₂O₃ and Zn in GaAs, HSE06 gave only about 12% of that inferred from measurements, and the meta-GGAs about 5%. For 11 isovalent dopants in tetrahedral hosts and In₂O₃, HSE06's change of gap, with the lattice free, always had the measured sign, and a median error of 0.02 eV, or 18% (15 to 34% in the meta-GGAs). It missed our check on the differences between one host's dopants. The array's shape matters. For 147 dopants in two shapes of cell, scaled to one concentration, r²SCAN's change of gap differed by a median of 0.012 eV (28% of it), and for one in ten by over 0.04 eV, or more than its own size. The edges are the host's own, at R and at Γ, and each is the mean of any states that the dopant splits, at one k-point of the cell. Its own states, a split-off one or another valley may lie further into the gap."], "members": [{"member": "3.7% of the Ti sites (6.2×10²⁰ cm⁻³)", "r²SCAN": -0.023, "TASK": -0.033, "LAK": -0.027}, {"member": "6.25% of the Ti sites (1.0×10²¹ cm⁻³)", "HSE06": -0.027, "r²SCAN": -0.03, "TASK": -0.043, "LAK": -0.038}, {"member": "12.5% of the Ti sites (2.1×10²¹ cm⁻³)", "note": "In TASK other states lie between the host's edges, so the cell's own gap is narrower.", "HSE06": -0.066, "r²SCAN": -0.068, "TASK": -0.1, "LAK": -0.077}], "agreement": {"margin": 0.01, "all methods": {"on_each_member's_sign": {"agree": 3, "disagree": 0}, "on_each_pair's_order": {"agree": 2, "disagree": 0, "too_close_to_tell": 1}}, "TASK against r²SCAN": {"on_each_member's_sign": {"agree": 3, "disagree": 0}, "on_each_pair's_order": {"agree": 2, "disagree": 0, "too_close_to_tell": 1}, "mean_difference": -0.0183, "mean_absolute_difference_as_percent_of_the_mean_size": 45.5, "mean_absolute_difference_in_changes_between_members_as_percent_of_their_mean_size": 48.9}, "LAK against r²SCAN": {"on_each_member's_sign": {"agree": 3, "disagree": 0}, "on_each_pair's_order": {"agree": 2, "disagree": 0, "too_close_to_tell": 1}, "mean_difference": -0.007, "mean_absolute_difference_as_percent_of_the_mean_size": 17.4, "mean_absolute_difference_in_changes_between_members_as_percent_of_their_mean_size": 11.1}, "HSE06 against r²SCAN": {"on_each_member's_sign": {"agree": 2, "disagree": 0}, "on_each_pair's_order": {"agree": 1, "disagree": 0}, "mean_difference": 0.0025, "mean_absolute_difference_as_percent_of_the_mean_size": 5.1, "mean_absolute_difference_in_changes_between_members_as_percent_of_their_mean_size": 2.6}}}, {"quantity": "the change in the gap once the lattice is free, in eV", "methods_and_checks": ["Plane-wave PAW calculations in VASP 6.6.1 (our patched build) of ordered supercells with the undoped lattice, on r²SCAN's structures (with rVV10 in a layered host), with no spin–orbit coupling. Our own script unfolds their bands onto the host's. None of these functionals has the carriers' dynamical screening, which narrows a real doped crystal's gap, and only the hybrid has part of their exchange. The gap's narrowing by carriers missed our check: for Si in β-Ga₂O₃ and Zn in GaAs, HSE06 gave only about 12% of that inferred from measurements, and the meta-GGAs about 5%. For 11 isovalent dopants in tetrahedral hosts and In₂O₃, HSE06's change of gap, with the lattice free, always had the measured sign, and a median error of 0.02 eV, or 18% (15 to 34% in the meta-GGAs). It missed our check on the differences between one host's dopants. The array's shape matters. For 147 dopants in two shapes of cell, scaled to one concentration, r²SCAN's change of gap differed by a median of 0.012 eV (28% of it), and for one in ten by over 0.04 eV, or more than its own size. The edges are the host's own, at R and at Γ, and each is the mean of any states that the dopant splits, at one k-point of the cell. Its own states, a split-off one or another valley may lie further into the gap. To that is added the undoped host's change of gap, in r²SCAN, under the strain that would free the doped cell."], "members": [{"member": "3.7% of the Ti sites (6.2×10²⁰ cm⁻³)", "r²SCAN": -0.007, "TASK": -0.017, "LAK": -0.012}, {"member": "6.25% of the Ti sites (1.0×10²¹ cm⁻³)", "HSE06": 0.0, "r²SCAN": -0.002, "TASK": -0.016, "LAK": -0.011}, {"member": "12.5% of the Ti sites (2.1×10²¹ cm⁻³)", "note": "In TASK other states lie between the host's edges, so the cell's own gap is narrower.", "HSE06": -0.016, "r²SCAN": -0.018, "TASK": -0.049, "LAK": -0.027}], "agreement": {"margin": 0.01, "all methods": {"on_each_member's_sign": {"agree": 1, "disagree": 0, "too_close_to_tell": 2}, "on_each_pair's_order": {"agree": 2, "disagree": 0, "too_close_to_tell": 1}}, "TASK against r²SCAN": {"on_each_member's_sign": {"agree": 1, "disagree": 0, "too_close_to_tell": 2}, "on_each_pair's_order": {"agree": 2, "disagree": 0, "too_close_to_tell": 1}, "mean_difference": -0.0183, "mean_absolute_difference_as_percent_of_the_mean_size": null, "mean_absolute_difference_in_changes_between_members_as_percent_of_their_mean_size": 131.3}, "LAK against r²SCAN": {"on_each_member's_sign": {"agree": 1, "disagree": 0, "too_close_to_tell": 2}, "on_each_pair's_order": {"agree": 2, "disagree": 0, "too_close_to_tell": 1}, "mean_difference": -0.00767, "mean_absolute_difference_as_percent_of_the_mean_size": null, "mean_absolute_difference_in_changes_between_members_as_percent_of_their_mean_size": 25.0}, "HSE06 against r²SCAN": {"on_each_member's_sign": {"agree": 1, "disagree": 0, "too_close_to_tell": 1}, "on_each_pair's_order": {"agree": 1, "disagree": 0}, "mean_difference": 0.002, "mean_absolute_difference_as_percent_of_the_mean_size": null, "mean_absolute_difference_in_changes_between_members_as_percent_of_their_mean_size": 0.0}}}, {"quantity": "the lattice's mean linear strain over the dopants' density, in Å³", "methods_and_checks": ["r²SCAN in VASP 6.6.1 (our patched build): the stress of an ordered supercell, relaxed at the undoped lattice, over the host's stiffness. Against measured lattices, for 17 dopants in Si, Ge, diamond, GaAs, GaSb and two oxides, the median error in the strain over the dopants' density was 0.25 Å³, or 9%, with every sign right, which passed our check. In those oxides, Nb's in SrTiO₃ was 1% too large, and Sn's in In₂O₃ 37% too small. It has no layered host."], "members": [{"member": "3.7% of the Ti sites (6.2×10²⁰ cm⁻³)", "r²SCAN": -3.71}, {"member": "6.25% of the Ti sites (1.0×10²¹ cm⁻³)", "r²SCAN": -3.84}, {"member": "12.5% of the Ti sites (2.1×10²¹ cm⁻³)", "note": "In TASK other states lie between the host's edges, so the cell's own gap is narrower.", "r²SCAN": -3.56}]}]}